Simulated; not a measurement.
{"formula": "LaHf2Co9", "space_group": "R-3m", "property": "relaxed structure and formation energy", "method": {"name": "r²SCAN", "program": "dft", "known_error": "On magnetic metals in our tests, it missed measured formation enthalpies by 0.08 eV per atom and volumes by 2% on average. Its competing phases and elements may have used any of our builds. Put on one zero, their energies agreed within 0.13 meV per atom in nine of ten, but about one magnetic run in fifty ended in another state."}, "notes": ["A learned potential took the relaxation's first steps, and DFT finished it. No distortion of lower symmetry was looked for, except any that an order of spins or orbitals brings, so the crystal may be unstable against one.", "The values with spin–orbit coupling rest on a further run, with no atom moved and the spins started along c. All the others leave it out.", "The hull is built from a list of measured and predicted phases of these elements, in the same method. Most of those were relaxed by a learned potential and then loosely by DFT, which in a few left the potential's cell as it was.", "In our tests the cohesive energies of 22 transition metals missed by 0.4 eV per atom on average, and a compound carries its elements' errors in proportion.", "The states at the Fermi level are averaged over about 0.1 eV.", "A label such as Co1 counts that element's sites, in the structure's order.", "The formation energy is relative to double hcp La, hcp Hf and ferromagnetic fcc Co (lower in r²SCAN than its usual form).", "Our list of phases has no other structure of this formula, so none was compared.", "r²SCAN puts the magnetic metals Cr, Fe and Co too low in energy beside many of their compounds, so one that has been made can seem unstable, most of all where that element is among its competing phases. In our tests, the formation energies of CoSb, Co₂P, Zr₂Co, HfCo₂, FeGe, FeSi and Cr₃Si lay about 0.1 to 0.2 eV per atom above measured ones, but those of Pt's alloys with Cr or Fe (CrPt₃, FePt, FePt₃ and Fe₃Pt) lay about as far below.", "r²SCAN can give a metal moments that are too large, or that the real one lacks, and can choose the wrong order."], "values": {"formation_energy_eV_per_atom": -0.102, "energy_above_hull_meV_per_atom": 80, "cohesive_energy_eV_per_atom": 5.04, "band_gap_eV": 0.0, "states_at_fermi_level_per_eV_per_atom": 0.94, "unenhanced_sommerfeld_coefficient_mJ_per_K2_per_mol_of_atoms": 2.23, "density_g_per_cm3": 10.16, "volume_Å3_per_atom": 13.98, "magnetic_order": "ferromagnetic", "kind_of_order_is_decided_in_this_method": true, "net_moment_μB_per_formula_unit": 11.67, "formation_energy_with_spin_orbit_eV_per_atom": -0.106, "band_gap_with_spin_orbit_eV": 0.0, "states_at_fermi_level_with_spin_orbit_per_eV_per_atom": 0.97, "dimensions_of_bonding": 3, "is_polar": false, "nearest_neighbours_Å": {"Co–Co": 2.38, "Hf–Co": 2.81, "La–Co": 2.87}, "neighbours": {"La": "18 Co (6 at 2.87 and 12 at 3.21 Å) and 2 Hf at 3.36 Å", "Hf": "12 Co (6 at 2.81, 3 at 2.84 and 3 at 2.92 Å), 3 Hf at 3.08 Å and 1 La at 3.36 Å", "Co1": "6 Co at 2.38 Å and 6 Hf at 2.92 Å [icosahedron]", "Co2": "9 Co (3 at 2.40, 3 at 2.58 and 3 at 2.87 Å) and 3 La at 2.87 Å", "Co3": "7 Co at 2.38 to 2.58 Å, 3 Hf (2 at 2.81 and 1 at 2.84 Å) and 2 La at 3.21 Å [icosahedron]"}, "lowest_mixture_of_other_formulas": [{"formula": "Hf6Co23", "space_group": "Fm-3m", "share_of_atoms": 0.806, "formation_energy_eV_per_atom": -0.211, "structure_is_from": "the Materials Project"}, {"formula": "LaCo", "space_group": "P6_3/mmc", "share_of_atoms": 0.139, "formation_energy_eV_per_atom": -0.07, "structure_is_from": "our own calculations"}, {"formula": "LaCo3", "space_group": "R-3m", "share_of_atoms": 0.056, "formation_energy_eV_per_atom": -0.036, "structure_is_from": "Alexandria"}], "energy_above_that_mixture_meV_per_atom": 80}, "structure": {"cell": {"a": 4.965, "c": 23.567}, "sites": [["La", "3a", 0, 0, 0], ["Hf", "6c", 0, 0, 0.1425], ["Co", "3b", 0, 0, 0.5], ["Co", "6c", 0, 0, 0.329], ["Co", "18h", 0.1658, 0.8342, 0.2469]], "relaxed_in": "r²SCAN", "before_relaxation": {"source": "a calculated one from the Alexandria database", "space_group": "R-3m", "cell": {"a": 4.922, "c": 23.844}, "sites": [["La", "3a", 0, 0, 0], ["Hf", "6c", 0, 0, 0.141], ["Co", "3b", 0, 0, 0.5], ["Co", "6c", 0, 0, 0.336], ["Co", "18h", 0.1628, 0.8372, 0.247]]}}, "run_times": {"relaxation_and_ground_state": ["The learned potential PET-OMat, first guess at the structure, which DFT may not use (12 atoms): 10 s on 4 vCPUs (AMD EPYC).", "r²SCAN single point, 3 runs (12 atoms, spin-polarised): from 35 s (64 k-points) to 94 s (256 k-points, light settings) on 4 vCPUs (AMD EPYC), summing to 3.0 min.", "r²SCAN relaxation, 5 runs (spin-polarised): from 15 s (12 atoms, 256 k-points, 2 steps) to 61 s (12 atoms, 256 k-points, 10 steps) on 16 vCPUs (AMD EPYC), summing to 3.0 min.", "r²SCAN single point, 6 runs (12 atoms, 256 k-points, light settings): from 14 s to 61 s (spin-polarised) on 4 vCPUs (AMD EPYC), summing to 3.4 min.", "r²SCAN single point, 10 runs (spin-polarised): from 14 s to 47 s (both of those: 24 atoms, 128 k-points, light settings) on 16 vCPUs (AMD EPYC), summing to 4.5 min.", "r²SCAN single point with band energies (12 atoms, 500 k-points, bands at 150 k-points, spin-polarised): 27 s on 16 vCPUs (AMD EPYC).", "r²SCAN single point with density of states (12 atoms, 108 k-points, 864-point k-mesh for the density of states, spin-polarised): 13 s on 16 vCPUs (AMD EPYC).", "r²SCAN+SOC single point with density of states (12 atoms, 108 k-points, 864-point k-mesh for the density of states): 44 s on 16 vCPUs (AMD EPYC).", "Together these used 2.8 vCPU-hours."]}}